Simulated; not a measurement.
{"formula": "TiTa2Ru", "space_group": "I4/mmm", "property": "Mössbauer parameters", "of": {"nucleus": "99Ru"}, "method": {"name": "r²SCAN", "program": "dft", "known_error": "In our tests its isomer shifts missed 11 measured ones by 0.06 mm/s on average, of a range of 1.9."}, "notes": ["The parameters are for atoms at rest. Velocities are for the γ ray of 89.4 keV. The coupling is eQVzz, for the excited level's tabulated quadrupole moment Q of +231 mb (Stone, IAEA, INDC(NDS)-0833, 2021).", "The isomer shift is against Ru metal, from the density at the nucleus by a straight line that is fitted to the measured shifts of 11 sites. Four of those are complex ions, which we calculated in salts of our own choice. We haven't compared this nucleus's calculated couplings with measured ones.", "Spin–orbit coupling is left out, which can move the gradients at and beside Ta. In our tests it moved some heavy elements' by next to nothing, and Bi's in Bi₂Se₃ by over half."], "structure": {"cell": {"a": 4.438, "c": 13.303}, "sites": [["Ti", "4e", 0, 0, 0.1341], ["Ta", "4c", 0, 0.5, 0], ["Ta", "4e", 0, 0, 0.3684], ["Ru", "4d", 0, 0.5, 0.25]], "relaxed_in": "r²SCAN", "starting_structure": "a calculated one from the Alexandria database"}, "values": {"sites": {"Ru": {"isomer_shift_mm_per_s": -0.01, "quadrupole_coupling_mm_per_s": -0.34, "Vzz_1e21_V_per_m2": -4.43, "asymmetry": 0, "Vzz_axis": "along c"}}}, "ground_state": {"method": "r²SCAN", "program": "dft", "energy_above_hull_meV_per_atom": 58, "magnetic_order": "none"}, "notes_on_the_results": {"notes": ["By Löwdin's projections, Ru's d orbitals hold 7.38 electrons, and dxy + dx²−y² − (dxz + dyz)/2 − dz² is +0.01, with z along the axis of Vzz. These counts move charge from anions to cations, so they compare only between sites with like neighbours, and to about 0.03 electron. A positive imbalance makes Vzz more positive, but uneven p orbitals, which aren't counted, often outweigh it."]}, "run_times": {"this_property": ["r²SCAN single point with electric field gradients (8 atoms, 3,087 k-points): 14 s on 16 vCPUs (AMD EPYC).", "r²SCAN single point with electric field gradients (8 atoms, 1,600 k-points): 22 s on 4 vCPUs (AMD EPYC).", "r²SCAN single point (8 atoms, 800 k-points): 21 s on 4 vCPUs (AMD EPYC).", "Together these used 6.6 vCPU-minutes."]}}